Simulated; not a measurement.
{"formula": "KLaS2", "space_group": "R-3m", "property": "point defect", "of": {"defect": "La on K's site"}, "method": {"name": "r²SCAN+rVV10 supercell at one k-point, searched from several starting structures in PBEsol, corrected for its size, and set against HSE06's band edges", "program": "VASP 6.6.1, with our DFT code for the band edges and the permittivity, our DFT code for the search for higher spins, and pydefect 0.10.1 for the correction"}, "notes": ["Charges from +2 to 0 were calculated, in a supercell of 48 atoms whose images lie 11.5 Å apart. There, at one mean-value k-point, away from Γ, VASP relaxed nine defect structures with PBEsol, and then, with r²SCAN+rVV10, the best at each charge that the defect held. A relaxation stops, often at its first step in the second functional, once it is predicted to gain under 4 meV more in the first or 8 meV in the second, and that gain is counted. One that runs out of steps may have up to 50 meV left. The size correction (after Kumagai and Oba) uses a static permittivity of 7.2 to 13.9 by axis.", "The remaining notes are on the crystal's structure and ground state.", "The gap in r²SCAN+rVV10 is typically 20 to 30% too narrow, by our tests."], "caution": "Some of these results are doubtful; see the notes after them.", "values": {"host_band_gap_eV": 3.49, "stable_charges": [2, 1, 0], "further_charges_may_be_stable": true, "transition_levels": [{"charges": "+2/+1", "above_valence_band_eV": 3.07, "below_conduction_band_eV": 0.42}, {"charges": "+1/0", "above_valence_band_eV": 3.31, "below_conduction_band_eV": 0.18, "kind": "probably a shallow donor"}], "formation_energy_with_fermi_level_at_valence_band_top_eV": {"+2": -5.08, "+1": -2.01, "0": 1.3}, "formation_energy_with_fermi_level_in_mid_gap_eV": -1.59, "growth_for_these_energies": {"favours_the_defect": "most", "chemical_potentials_from_elements_at_0_K_eV": {"La": -1.04, "K": 0.0}, "in_equilibrium_with": ["solid LaS from the Materials Project"]}, "opposite_growth": {"chemical_potentials_from_elements_at_0_K_eV": {"La": -6.2, "K": -1.85}, "in_equilibrium_with": ["solid K₂S₂ from the Materials Project"], "adds_to_formation_energy_eV": 3.3}, "unpaired_electrons": {"+2": 0, "+1": 1, "0": null}}, "structure": {"cell": {"a": 4.273, "c": 21.747}, "sites": [["K", "3a", 0, 0, 0], ["La", "3b", 0, 0, 0.5], ["S", "6c", 0, 0, 0.2374]], "relaxed_in": "r²SCAN+rVV10", "starting_structure": "a measured one from the Crystallography Open Database"}, "ground_state": {"method": "r²SCAN+rVV10", "program": "our DFT code", "energy_above_hull_meV_per_atom": 0, "magnetic_order": "none"}, "notes_on_the_results": {"notes": ["Aligned by the mean electrostatic potential, HSE06's valence-band top lies 0.34 eV below r²SCAN+rVV10's, and its conduction-band bottom 0.20 eV above r²SCAN+rVV10's, whose gap is 2.95 eV with the supercell's settings. Unless it is said below, a deep level stays put while those edges move, so its depth changes by that edge's shift.", "At a charge of +1 and 0 the electron has a wide orbital made of the band's own states, so that electron's energy is counted from the conduction-band bottom, and moves with it from r²SCAN to HSE06.", "At a charge of +2, it has 6 S at 2.99 Å, where K had 6 S at 3.23 Å. At a charge of +1, with one unpaired electron, it has 6 S at 2.99 to 3.03 Å, where K had 6 S at 3.23 Å. At a charge of 0, with two unpaired electrons, it has 6 S at 3.00 Å, where K had 6 S at 3.23 Å.", "Where a closed shell's last filled and first empty orbitals lay close in energy and were at least partly localised, our DFT code relaxed it in r²SCAN+rVV10 both without spin and as a triplet. For the charge of 0, where they lay 0.09 eV apart, the triplet was then relaxed in VASP too, and there it lies 0.03 eV lower than the closed shell, and so takes its place. So the spin at 0 is unsure in r²SCAN+rVV10. No state with opposed spins and no net moment was sought.", "The following capture's numbers are only for information, and aren't settled, since a carrier has a wide orbital, which so small a cell confines. At a charge of +1 the defect can capture a hole from the valence-band top, which frees 3.07 eV. The atoms then move, by 1.1 amu^½ Å in mass-weighted distance, and give 0.25 eV to phonons, so the emission peaks at 2.82 eV. Of that relaxation, 0.19 eV is the correction for the cell's size, mostly for the ions' polarisation beyond it. The motion and its forces are only those within the cell. They relax too little within the cell for the phonons' energy to be told from noise, but by a classical estimate the band is 0.27 eV wide at half its height at 300 K. As it came, that energy is 26 meV, for a Huang–Rhys factor of 9.8, which is only for information. The two states' parabolas cross 7.9 eV up, which is the classical barrier to capture without light. Any error in HSE06's gap passes into these energies.", "Where La has a partly filled d or f shell, its levels are less sure, since r²SCAN misplaces such a shell. Much of the conduction-band bottom lies on La, whose 4f levels r²SCAN+rVV10 misplaces, so the defect's levels are less sure than usual. No run was made at a negative charge, since the search stops where PBEsol shows no level of the defect's own for more electrons, so such a state isn't ruled out.", "With the Fermi level less than 2.54 eV above the valence-band top its energy is below zero, so it would form until it had pushed the Fermi level back.", "The level (+1/0) is probably shallow, since nearly all of its depth is the correction for the cell's size. The charge +1 is stable by only 0.12 eV, which is within this method's error, so it may not be stable at all. Each charge's spin was chosen at a k-point that splits degenerate levels, and in PBEsol unless another came close there or a triplet was run as above, so a higher one may be the true one. Only the nearest neighbours are listed, so longer bonds may be left out. HSE06 often makes so wide a gap too narrow, by a few tenths of an eV or, in the widest, by over 2 eV, so levels may lie further from one edge or both than is given, and one just inside the true gap may be missed. The edges' error also passes into the formation energies of charged states, and of those with a shallow or localised carrier."], "on_the_method": {"known_error": "This sort of defect wasn't checked systematically, but donors' levels deeper than 0.1 eV were 0.4 eV from measured ones on average, and anion vacancies' 0.6 eV; formation energies were 0.5 eV off for Schottky and Frenkel pairs, nearly all in halides, and a like calculation of neutral oxygen vacancies was 0.8 eV off."}}, "run_times": {"this_property": ["Our DFT code, r²SCAN single point, 2 runs (4 atoms): 4 s (108 k-points) and 5 s (392 k-points) on 4 vCPUs (AMD EPYC).", "Our DFT code, r²SCAN single point with band energies, 2 runs (4 atoms, 108 k-points): 5 s (bands at 68 k-points) and 6 s (bands at 8 k-points) on 4 vCPUs (AMD EPYC).", "Our DFT code, HSE06 single point with band energies (4 atoms, 108 k-points, bands at 1 k-point): 20 s on 16 vCPUs (Intel Xeon).", "Our DFT code, r²SCAN single point with band energies (4 atoms, 196 k-points, bands at 4 k-points): 5 s on 4 vCPUs (Intel Xeon).", "Our DFT code, r²SCAN DFPT Γ-point phonons, permittivity and Born charges with their ground state (4 atoms, 108 k-points, further k-points of its own for the field's response): 33 s on 4 vCPUs (Intel Xeon).", "pydefect, finite-size charge corrections, 14 runs: 2 to 3 s each on 4 vCPUs (AMD EPYC), summing to 36 s.", "Our DFT code, r²SCAN+rVV10 relaxation of a supercell's atoms, to compare its spins, 2 runs (48 atoms, 1 k-point, 3 steps): 1.9 min and 1.9 min (spin-polarised) on 4 vCPUs (Intel Xeon).", "Its runs, timed or not, include those on the perfect crystal, and any on an element, but not those behind its hull of competing phases."]}}